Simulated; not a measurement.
{"formula": "SrCmI4", "space_group": "C2/c", "property": "relaxed structure and formation energy", "method": {"name": "r²SCAN+rVV10", "program": "dft", "known_error": "On compounds of Pa to Cm in our tests, with or without rVV10, it missed over 50 measured formation enthalpies by 0.07 to 0.08 eV per atom and 147 volumes by 2.2% on average."}, "notes": ["DFT took every step of the relaxation. No distortion of lower symmetry was looked for, except any that an order of spins or orbitals brings, so the crystal may be unstable against one.", "The values with spin–orbit coupling rest on a further run, with no atom moved and the spins started along c. All the others leave it out. With Pa to Cm we haven't tested the coupling's effect on the formation energy against measurement, and it can differ much between functionals and between programs.", "The hull is built from a list of measured and predicted phases of these elements, in the same method. Most of those were relaxed by a learned potential and then loosely by DFT, which in a few left the potential's cell as it was.", "In our tests the cohesive energies of Th to Cm missed by up to 1 eV per atom.", "The density takes Cm's mass number as 247.", "A label such as I1 counts that element's sites, in the structure's order.", "Our list of phases has no other structure of this formula, so none was compared.", "Nearly all the compounds of Cm from which the hull is built are copies of like elements' compounds, so a missing competing phase is likelier than usual.", "Curium has no stable isotope, so this crystal is radioactive.", "Its gap is called direct or indirect in the zone of the magnetic cell, which is twice as large as the crystal's primitive cell and folds its bands.", "Its band edges weren't searched for again with spin–orbit coupling, so its gap with that may be too wide. Its two gaps alone don't show whether spin–orbit coupling has inverted the bands.", "With spin–orbit coupling a gap in r²SCAN+rVV10 is usually too narrow, unless the bands are inverted, so it needn't be nearer the real one than the gap without.", "r²SCAN+rVV10 can choose the wrong magnetic order, or give one to a crystal that really has none."], "caution": "Some of these results are doubtful; see the notes after them.", "structure": {"cell": {"a": 10.074, "b": 14.806, "c": 7.148, "beta": 123.13}, "sites": [["Sr", "4e", 0, 0.1364, 0.25], ["Cm", "4e", 0, 0.4991, 0.25], ["I", "8f", 0.122, 0.3232, 0.5934], ["I", "8f", 0.1987, 0.0629, 0.7713]], "relaxed_in": "r²SCAN+rVV10", "before_relaxation": {"source": "a guess, made by putting other elements into another crystal's structure, with its cell estimated from like compounds, by learned potentials and a fit to DFT's volumes", "space_group": "C2/c", "cell": {"a": 10.123, "b": 14.814, "c": 7.264, "beta": 123.47}, "sites": [["Sr", "4e", 0, 0.1352, 0.25], ["Cm", "4e", 0, 0.4986, 0.25], ["I", "8f", 0.1198, 0.3249, 0.5883], ["I", "8f", 0.1999, 0.0611, 0.771]]}}, "values": {"formation_energy_eV_per_atom": -1.645, "energy_above_hull_meV_per_atom": 37, "cohesive_energy_eV_per_atom": 3.63, "band_gap_eV": 0.68, "gap_is_direct": true, "least_direct_gap_eV": 0.68, "density_g_per_cm3": 6.27, "volume_Å3_per_atom": 37.2, "magnetic_order": "antiferromagnetic", "kind_of_order_is_decided_in_this_method": true, "net_moment_μB_per_formula_unit": 0.0, "formation_energy_with_spin_orbit_eV_per_atom": -1.605, "band_gap_with_spin_orbit_eV": 0.23, "dimensions_of_bonding": 3, "is_polar": false, "nearest_neighbours_Å": {"Cm–I": 3.23, "Sr–I": 3.31}, "neighbours": {"Sr": "8 I at 3.31 to 3.52 Å", "Cm": "8 I at 3.23 to 3.34 Å and 2 Cm at 3.57 Å [CmI₈ square antiprism]", "I1": "2 Cm at 3.32 and 3.34 Å and 2 Sr at 3.38 and 3.45 Å", "I2": "2 Cm at 3.23 and 3.25 Å and 2 Sr at 3.31 and 3.52 Å"}, "lowest_mixture_of_other_formulas": [{"formula": "CmI2", "space_group": "R3m", "share_of_atoms": 0.5, "formation_energy_eV_per_atom": -1.419, "structure_is_by_analogy": true}, {"formula": "SrI2", "space_group": "Pnma", "share_of_atoms": 0.5, "formation_energy_eV_per_atom": -1.944, "structure_is_from": "the Materials Project"}], "energy_above_that_mixture_meV_per_atom": 37}, "notes_on_the_results": {"notes": ["Through its 8 I, Sr shares faces with 2 Cm, edges with 4 Sr and 3 Cm, and corners with 4 Cm. Through its 8 I, Cm shares faces with 2 Sr and 2 Cm, edges with 3 Sr, and corners with 4 Sr.", "The formation energy is relative to fcc Sr (ferromagnetic in r²SCAN+rVV10, unlike the real metal; the moments lower that metal by about 8 meV per Sr atom), antiferromagnetic distorted double hcp Cm and solid I₂.", "The relaxed crystal is itself among the listed phases, one built by analogy.", "At its size, the gap in r²SCAN+rVV10 is typically 20 to 40% too narrow, by our tests, and can be under half the real one."]}, "run_times": {"relaxation_and_ground_state": ["r²SCAN+rVV10 single point (12 atoms, 24 k-points, spin-polarised): 3.2 min on 4 vCPUs (Intel Xeon).", "r²SCAN+rVV10 single point, 12 runs (spin-polarised, light settings): from 17 s (12 atoms, 40 k-points) to 2.8 min (24 atoms, 24 k-points) on 16 vCPUs, summing to 13 min.", "r²SCAN+rVV10 relaxation, 3 runs (spin-polarised): from 5.9 min (12 atoms, 224 k-points, 3 steps) to 8.9 min (24 atoms, 60 k-points, 3 steps) on 16 vCPUs (Intel Xeon), summing to 22 min.", "r²SCAN+rVV10 single point with band energies, 3 runs (24 atoms, spin-polarised): from 59 s (18 k-points, bands at 12 k-points) to 16 min (60 k-points, bands at 107 k-points) on 16 vCPUs, summing to 21 min.", "r²SCAN+rVV10+SOC single point with band energies (24 atoms, 18 k-points, bands at 12 k-points): 23 min on 16 vCPUs (Intel Xeon).", "Together these used 21 vCPU-hours."]}}